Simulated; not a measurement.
{"formula": "Th2Al", "space_group": "I4/mcm", "property": "electric field gradients and quadrupole couplings", "method": {"name": "r²SCAN", "program": "dft", "known_error": "In our tests on 74 crystals, 83 quadrupole couplings of various elements lay typically 10% from the measured ones, and within 25% four times in five, though small ones can be far off."}, "notes": ["The gradients are for atoms at rest. Vzz is the tensor's principal value of largest size. A coupling is the size of eQVzz/h, for the isotope's tabulated quadrupole moment Q (Stone, IAEA, INDC(NDS)-0833, 2021).", "Spin–orbit coupling is left out, which can move the gradients at and beside Th. In our tests it moved some heavy elements' by next to nothing, and Bi's in Bi₂Se₃ by over half.", "We haven't compared a gradient at Th with measurement, so the known error doesn't cover it."], "caution": "Some of these results are doubtful; see the notes after them.", "values": {"sites": {"Th": {"Vzz_1e21_V_per_m2": -48.6, "asymmetry": 0.35, "isotope": "229Th", "quadrupole_coupling_size_MHz": 3658, "highest_NQR_line_MHz": 1073}, "Al": {"Vzz_1e21_V_per_m2": 1.24, "asymmetry": 0.0, "Vzz_axis": "along c (towards a neighbouring Al)", "isotope": "27Al", "quadrupole_coupling_size_MHz": 4.39, "highest_NQR_line_MHz": 1.32}}}, "structure": {"cell": {"a": 7.733, "c": 5.665}, "sites": [["Th", "8h", 0.1582, 0.6582, 0], ["Al", "4a", 0, 0, 0.25]], "relaxed_in": "r²SCAN", "starting_structure": "a calculated one from the Materials Project"}, "ground_state": {"method": "r²SCAN", "program": "dft", "energy_above_hull_meV_per_atom": 0, "magnetic_order": "none"}, "notes_on_the_results": {"notes": ["By Löwdin's projections, Al's p orbital along the axis of Vzz holds 0.70 electrons, and the two across it 0.77 each on average. These counts move charge from anions to cations, so they compare only between sites with like neighbours, and to about 0.03 electron. In our tests an imbalance of under 0.2 electron followed the gradient poorly.", "At Th, a coarser mesh of k-points may change the gradient by up to a quarter, or by 0.04 × 10²¹ V/m² where it is small."]}, "run_times": {"this_property": ["r²SCAN single point with electric field gradients (6 atoms, 2,592 k-points): 10 s on 16 vCPUs (AMD EPYC).", "r²SCAN single point with electric field gradients (6 atoms, 11×11×11 k-mesh): 13 s on 4 vCPUs (AMD EPYC).", "r²SCAN single point (6 atoms, 9×9×9 k-mesh): 14 s on 4 vCPUs (AMD EPYC).", "Together these used 4.5 vCPU-minutes."]}}